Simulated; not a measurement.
{"material": "amorphous Dy₀.₇Al₀.₃O₁.₅ on 4H-SiC", "family": "amorphous insulators on GaN and silicon carbide", "design": {"channel": "4H-SiC", "host": "Dy", "guest": "Al", "share": 0.3, "nitrogen": 0}, "what": "one periodic stack of amorphous Dy₀.₇Al₀.₃O₁.₅ and 4H-SiC(0001), with two interfaces", "formula": "Al12Dy28C120H24O72Si120", "method": "Quenched from the melt with the learned potential PET-MAD, and partly relaxed in r²SCAN (our DFT code) with the channel's inner planes held. The barriers use this stack's line-up, HSE06 edges for the channel, and dielectric-dependent PBE0 edges for the vibrating glass. The channel is two mirrored halves, whose backs are capped with hydrogen and face each other across a gap.", "check_against_measurements": {"summary": "Barriers for holes were compared with 18 photoemission values from three groups, mostly of simple oxides on GaN. A change of insulator within one group's values was 0.63 eV off, against 1.03 eV for predicting no change, but among the metal oxides alone it was hardly better than predicting no change. Barriers for electrons failed the same check (1.6 eV off, no better than no change), and oxynitrides, the interface's own dipole and the other properties are unchecked.", "properties": {"barrier for holes": {"bar": "missed, with an error in a change of 0.63 eV, where 0.5 was allowed and predicting no change gives 1.03", "least_change_taken_as_resolved": "0.65 eV"}}, "failed": {"barrier for electrons": "an error in a change of 1.63 eV, against a bar of 0.50 and 1.60 for predicting no change"}}, "known_limit": "Against 12 measured cases on GaN and SiC, ten of this method's conduction edges were within about 0.8 eV, as often high as low. MgO's was about 3 eV too low, and that of an oxide of Al and Ti 1.5 eV too high. So a change in the barrier for electrons between insulators was no better than predicting none. Where our DFT code holds a lanthanide's 4f shell in the core, it uses pslibrary's PAW files with an added f projector. That projector was set by agreement with VASP, so a repeat in VASP isn't wholly independent.", "caveats": ["The learned potential treated Dy as Y. DFT has Dy with its 4f shell in the core, so the edges leave out any 4f levels.", "By our own rule, a cell is partly crystallised if its cations' strongest Bragg peak is over half a perfect crystal's. Glassy ones have 0.15 to 0.4 of it, and some lie between.", "The hybrid's gaps of these glasses can miss those of real films by about 2 eV either way. Silica's is 9.9 eV against a measured 8.9 (Afanas'ev and Stesmans, 2000), and MgO's barriers on GaN are 2.3 eV for holes and 0.1 for electrons, against a measured 1.2 and 2.8 (Supardan and colleagues, 2019)."], "quench_ps": 13.8, "partly_crystallised": false, "strongest_bragg_peak_of_the_cations": 0.304, "barriers_ev": {"electrons": 0.054, "holes": 2.837}, "r2scan_gap_at_one_k_point_ev": 2.112, "largest_force_left_ev_angstrom": 0.141, "structure_from_learned_potential": {"lattice_angstrom": [[9.228, 5.328, 0.0], [-9.228, 5.328, 0.0], [0.0, 0.0, 46.327]], "sites_fractional": [["Si", 0.0016, 0.5095, 0.5913], ["Si", 0.1732, 0.8436, 0.5917], ["Si", 0.9963, 0.9991, 0.5926], ["Si", 0.1656, 0.3406, 0.5929], ["Si", 0.332, 0.673, 0.5915], ["Si", 0.3375, 0.1721, 0.5926], ["Si", 0.4962, 0.5059, 0.591], ["Si", 0.6675, 0.8346, 0.5914], ["Si", 0.5069, 0.0008, 0.5914], ["Si", 0.6719, 0.3366, 0.5927], ["Si", 0.8314, 0.6693, 0.5927], ["Si", 0.8338, 0.1661, 0.5904], ["C", 0.1671, 0.6735, 0.5776], ["C", 0.3408, 0.0072, 0.5784], ["C", 0.1667, 0.17, 0.5801], ["C", 0.3297, 0.5035, 0.5777], ["C", 0.502, 0.8347, 0.5776], ["C", 0.5032, 0.3385, 0.5792], ["C", 0.6667, 0.6691, 0.5779], ["C", 0.8336, 0.0007, 0.5773], ["C", 0.669, 0.1697, 0.5779], ["C", 0.8334, 0.5044, 0.5783], ["C", 0.0005, 0.8354, 0.5788], ["C", 0.9992, 0.3379, 0.5787], ["Si", 0.1665, 0.6678, 0.5372], ["Si", 0.3348, 0.0014, 0.5374], ["Si", 0.1666, 0.1673, 0.5381], ["Si", 0.3323, 0.5003, 0.5372], ["Si", 0.5003, 0.8334, 0.5371], ["Si", 0.5006, 0.334, 0.5378], ["Si", 0.6668, 0.6671, 0.5373], ["Si", 0.8334, 0.9998, 0.537], ["Si", 0.6668, 0.1672, 0.5372], ["Si", 0.8331, 0.5009, 0.5375], ["Si", 0.9998, 0.8334, 0.5377], ["Si", 0.0001, 0.3342, 0.5375], ["C", 0.1667, 0.5, 0.5237], ["C", 0.3333, 0.8333, 0.5237], ["C", 0.1667, 1.0, 0.5237], ["C", 0.3333, 0.3333, 0.5237], ["C", 0.5, 0.6667, 0.5237], ["C", 0.5, 0.1667, 0.5237], ["C", 0.6667, 0.5, 0.5237], ["C", 0.8333, 0.8333, 0.5237], ["C", 0.6667, 1.0, 0.5237], ["C", 0.8333, 0.3333, 0.5237], ["C", 0.0, 0.6667, 0.5237], ["C", 0.0, 0.1667, 0.5237], ["Si", 0.1667, 0.5, 0.4828], ["Si", 0.3333, 0.8333, 0.4828], ["Si", 0.1667, 1.0, 0.4828], ["Si", 0.3333, 0.3333, 0.4828], ["Si", 0.5, 0.6667, 0.4828], ["Si", 0.5, 0.1667, 0.4828], ["Si", 0.6667, 0.5, 0.4828], ["Si", 0.8333, 0.8333, 0.4828], ["Si", 0.6667, 1.0, 0.4828], ["Si", 0.8333, 0.3333, 0.4828], ["Si", 0.0, 0.6667, 0.4828], ["Si", 0.0, 0.1667, 0.4828], ["C", 0.1667, 0.6667, 0.4692], ["C", 0.3333, 0.0, 0.4692], ["C", 0.1667, 0.1667, 0.4692], ["C", 0.3333, 0.5, 0.4692], ["C", 0.5, 0.8333, 0.4692], ["C", 0.5, 0.3333, 0.4692], ["C", 0.6667, 0.6667, 0.4692], ["C", 0.8333, 0.0, 0.4692], ["C", 0.6667, 0.1667, 0.4692], ["C", 0.8333, 0.5, 0.4692], ["C", 0.0, 0.8333, 0.4692], ["C", 0.0, 0.3333, 0.4692], ["Si", 0.1667, 0.6667, 0.4285], ["Si", 0.3333, 0.0, 0.4285], ["Si", 0.1667, 0.1667, 0.4285], ["Si", 0.3333, 0.5, 0.4285], ["Si", 0.5, 0.8333, 0.4285], ["Si", 0.5, 0.3333, 0.4285], ["Si", 0.6667, 0.6667, 0.4285], ["Si", 0.8333, 0.0, 0.4285], ["Si", 0.6667, 0.1667, 0.4285], ["Si", 0.8333, 0.5, 0.4285], ["Si", 0.0, 0.8333, 0.4285], ["Si", 0.0, 0.3333, 0.4285], ["C", 1.0, 0.5, 0.415], ["C", 0.1667, 0.8333, 0.415], ["C", 0.0, 0.0, 0.415], ["C", 0.1667, 0.3333, 0.415], ["C", 0.3333, 0.6667, 0.415], ["C", 0.3333, 0.1667, 0.415], ["C", 0.5, 0.5, 0.415], ["C", 0.6667, 0.8333, 0.415], ["C", 0.5, 1.0, 0.415], ["C", 0.6667, 0.3333, 0.415], ["C", 0.8333, 0.6667, 0.415], ["C", 0.8333, 0.1667, 0.415], ["Si", 1.0, 0.5, 0.3741], ["Si", 0.1667, 0.8333, 0.3741], ["Si", 0.0, 0.0, 0.3741], ["Si", 0.1667, 0.3333, 0.3741], ["Si", 0.3333, 0.6667, 0.3741], ["Si", 0.3333, 0.1667, 0.3741], ["Si", 0.5, 0.5, 0.3741], ["Si", 0.6667, 0.8333, 0.3741], ["Si", 0.5, 1.0, 0.3741], ["Si", 0.6667, 0.3333, 0.3741], ["Si", 0.8333, 0.6667, 0.3741], ["Si", 0.8333, 0.1667, 0.3741], ["C", 0.1667, 0.6667, 0.3605], ["C", 0.3333, 0.0, 0.3605], ["C", 0.1667, 0.1667, 0.3605], ["C", 0.3333, 0.5, 0.3605], ["C", 0.5, 0.8333, 0.3605], ["C", 0.5, 0.3333, 0.3605], ["C", 0.6667, 0.6667, 0.3605], ["C", 0.8333, 0.0, 0.3605], ["C", 0.6667, 0.1667, 0.3605], ["C", 0.8333, 0.5, 0.3605], ["C", 0.0, 0.8333, 0.3605], ["C", 0.0, 0.3333, 0.3605], ["H", 0.1667, 0.6667, 0.3374], ["H", 0.3333, 0.0, 0.3374], ["H", 0.1667, 0.1667, 0.3374], ["H", 0.3333, 0.5, 0.3374], ["H", 0.5, 0.8333, 0.3374], ["H", 0.5, 0.3333, 0.3374], ["H", 0.6667, 0.6667, 0.3374], ["H", 0.8333, 0.0, 0.3374], ["H", 0.6667, 0.1667, 0.3374], ["H", 0.8333, 0.5, 0.3374], ["H", 0.0, 0.8333, 0.3374], ["H", 0.0, 0.3333, 0.3374], ["Si", 0.0137, 0.5017, 0.001], ["Si", 0.1652, 0.8336, 0.0005], ["Si", 0.0, 0.0026, 0.9999], ["Si", 0.1701, 0.3325, 0.9984], ["Si", 0.3377, 0.6723, 0.0034], ["Si", 0.3373, 0.1675, 0.9987], ["Si", 0.5004, 0.5058, 0.9978], ["Si", 0.6733, 0.8361, 0.9991], ["Si", 0.4983, 0.9997, 0.0004], ["Si", 0.6742, 0.34, 0.999], ["Si", 0.8335, 0.6681, 0.0004], ["Si", 0.8338, 0.1668, 0.9998], ["C", 0.1704, 0.6708, 0.0153], ["C", 0.3335, 0.0002, 0.0138], ["C", 0.1699, 0.1675, 0.013], ["C", 0.3339, 0.5009, 0.0132], ["C", 0.5075, 0.8382, 0.014], ["C", 0.5044, 0.3387, 0.0116], ["C", 0.6668, 0.6677, 0.0133], ["C", 0.8344, 0.0018, 0.014], ["C", 0.6666, 0.1687, 0.0126], ["C", 0.8415, 0.5036, 0.013], ["C", 0.9998, 0.8351, 0.0132], ["C", 0.0026, 0.3305, 0.0133], ["Si", 0.1668, 0.6674, 0.0552], ["Si", 0.3332, 0.0002, 0.0543], ["Si", 0.1672, 0.1669, 0.0538], ["Si", 0.3333, 0.4993, 0.0542], ["Si", 0.502, 0.8347, 0.0546], ["Si", 0.5008, 0.3346, 0.0534], ["Si", 0.6662, 0.6666, 0.0541], ["Si", 0.8334, 0.0002, 0.0544], ["Si", 0.6664, 0.167, 0.054], ["Si", 0.8347, 0.5005, 0.0541], ["Si", 0.0, 0.8338, 0.0542], ["Si", 0.0005, 0.3323, 0.0542], ["C", 0.1667, 0.5, 0.0678], ["C", 0.3333, 0.8333, 0.0678], ["C", 0.1667, 1.0, 0.0678], ["C", 0.3333, 0.3333, 0.0678], ["C", 0.5, 0.6667, 0.0678], ["C", 0.5, 0.1667, 0.0678], ["C", 0.6667, 0.5, 0.0678], ["C", 0.8333, 0.8333, 0.0678], ["C", 0.6667, 1.0, 0.0678], ["C", 0.8333, 0.3333, 0.0678], ["C", 0.0, 0.6667, 0.0678], ["C", 0.0, 0.1667, 0.0678], ["Si", 0.1667, 0.5, 0.1087], ["Si", 0.3333, 0.8333, 0.1087], ["Si", 0.1667, 1.0, 0.1087], ["Si", 0.3333, 0.3333, 0.1087], ["Si", 0.5, 0.6667, 0.1087], ["Si", 0.5, 0.1667, 0.1087], ["Si", 0.6667, 0.5, 0.1087], ["Si", 0.8333, 0.8333, 0.1087], ["Si", 0.6667, 1.0, 0.1087], ["Si", 0.8333, 0.3333, 0.1087], ["Si", 0.0, 0.6667, 0.1087], ["Si", 0.0, 0.1667, 0.1087], ["C", 0.1667, 0.6667, 0.1223], ["C", 0.3333, 0.0, 0.1223], ["C", 0.1667, 0.1667, 0.1223], ["C", 0.3333, 0.5, 0.1223], ["C", 0.5, 0.8333, 0.1223], ["C", 0.5, 0.3333, 0.1223], ["C", 0.6667, 0.6667, 0.1223], ["C", 0.8333, 0.0, 0.1223], ["C", 0.6667, 0.1667, 0.1223], ["C", 0.8333, 0.5, 0.1223], ["C", 0.0, 0.8333, 0.1223], ["C", 0.0, 0.3333, 0.1223], ["Si", 0.1667, 0.6667, 0.1631], ["Si", 0.3333, 0.0, 0.1631], ["Si", 0.1667, 0.1667, 0.1631], ["Si", 0.3333, 0.5, 0.1631], ["Si", 0.5, 0.8333, 0.1631], ["Si", 0.5, 0.3333, 0.1631], ["Si", 0.6667, 0.6667, 0.1631], ["Si", 0.8333, 0.0, 0.1631], ["Si", 0.6667, 0.1667, 0.1631], ["Si", 0.8333, 0.5, 0.1631], ["Si", 0.0, 0.8333, 0.1631], ["Si", 0.0, 0.3333, 0.1631], ["C", 1.0, 0.5, 0.1765], ["C", 0.1667, 0.8333, 0.1765], ["C", 0.0, 0.0, 0.1765], ["C", 0.1667, 0.3333, 0.1765], ["C", 0.3333, 0.6667, 0.1765], ["C", 0.3333, 0.1667, 0.1765], ["C", 0.5, 0.5, 0.1765], ["C", 0.6667, 0.8333, 0.1765], ["C", 0.5, 1.0, 0.1765], ["C", 0.6667, 0.3333, 0.1765], ["C", 0.8333, 0.6667, 0.1765], ["C", 0.8333, 0.1667, 0.1765], ["Si", 1.0, 0.5, 0.2174], ["Si", 0.1667, 0.8333, 0.2174], ["Si", 0.0, 0.0, 0.2174], ["Si", 0.1667, 0.3333, 0.2174], ["Si", 0.3333, 0.6667, 0.2174], ["Si", 0.3333, 0.1667, 0.2174], ["Si", 0.5, 0.5, 0.2174], ["Si", 0.6667, 0.8333, 0.2174], ["Si", 0.5, 1.0, 0.2174], ["Si", 0.6667, 0.3333, 0.2174], ["Si", 0.8333, 0.6667, 0.2174], ["Si", 0.8333, 0.1667, 0.2174], ["C", 0.1667, 0.6667, 0.231], ["C", 0.3333, 0.0, 0.231], ["C", 0.1667, 0.1667, 0.231], ["C", 0.3333, 0.5, 0.231], ["C", 0.5, 0.8333, 0.231], ["C", 0.5, 0.3333, 0.231], ["C", 0.6667, 0.6667, 0.231], ["C", 0.8333, 0.0, 0.231], ["C", 0.6667, 0.1667, 0.231], ["C", 0.8333, 0.5, 0.231], ["C", 0.0, 0.8333, 0.231], ["C", 0.0, 0.3333, 0.231], ["H", 0.1667, 0.6667, 0.2541], ["H", 0.3333, 0.0, 0.2541], ["H", 0.1667, 0.1667, 0.2541], ["H", 0.3333, 0.5, 0.2541], ["H", 0.5, 0.8333, 0.2541], ["H", 0.5, 0.3333, 0.2541], ["H", 0.6667, 0.6667, 0.2541], ["H", 0.8333, 0.0, 0.2541], ["H", 0.6667, 0.1667, 0.2541], ["H", 0.8333, 0.5, 0.2541], ["H", 0.0, 0.8333, 0.2541], ["H", 0.0, 0.3333, 0.2541], ["O", 0.755, 0.8269, 0.7993], ["O", 0.4784, 0.9854, 0.9642], ["Al", 0.6869, 0.0012, 0.6473], ["Dy", 0.4094, 0.052, 0.6586], ["O", 0.5601, 0.5065, 0.7294], ["Al", 0.3677, 0.0793, 0.8767], ["O", 0.1833, 0.3348, 0.963], ["Dy", 0.3763, 0.2869, 0.7153], ["O", 0.9437, 0.5955, 0.8478], ["O", 0.7302, 0.2904, 0.833], ["O", 0.6941, 0.0424, 0.7824], ["Dy", 0.24, 0.387, 0.7825], ["O", 0.8424, 0.1377, 0.732], ["O", 0.0008, 0.5208, 0.6268], ["O", 0.6727, 0.1194, 0.6749], ["O", 0.8215, 0.1528, 0.9642], ["O", 0.8272, 0.1518, 0.6261], ["O", 0.2259, 0.0749, 0.6929], ["O", 0.9771, 0.8325, 0.6729], ["Dy", 0.5453, 0.3368, 0.8148], ["O", 0.9805, 0.2102, 0.8516], ["O", 0.2054, 0.0332, 0.8959], ["O", 0.8876, 0.659, 0.9042], ["O", 0.3515, 0.8011, 0.7693], ["O", 0.3973, 0.2327, 0.8558], ["Al", 0.7357, 0.1811, 0.7565], ["O", 0.3139, 0.905, 0.8622], ["Al", 0.8795, 0.0558, 0.7013], ["Dy", 0.773, 0.1024, 0.8278], ["Dy", 0.869, 0.9841, 0.7649], ["O", 0.9863, 0.0073, 0.9648], ["O", 0.0187, 0.8981, 0.8404], ["O", 0.8184, 0.6704, 0.6284], ["Al", 0.5982, 0.6722, 0.7094], ["O", 0.292, 0.8535, 0.6812], ["O", 0.5212, 0.1059, 0.8952], ["O", 0.2974, 0.7519, 0.9161], ["Dy", 0.336, 0.5557, 0.6596], ["Dy", 0.5281, 0.8049, 0.7967], ["O", 0.4971, 0.5293, 0.9622], ["O", 0.7755, 0.9404, 0.6739], ["Dy", 0.9155, 0.3361, 0.6556], ["Dy", 0.4931, 0.8748, 0.886], ["O", 0.6786, 0.8442, 0.6271], ["Al", 0.3183, 0.8274, 0.9502], ["Al", 0.8232, 0.0092, 0.9437], ["O", 0.6835, 0.9916, 0.917], ["O", 0.9591, 0.083, 0.9162], ["Dy", 0.0864, 0.7091, 0.6587], ["Dy", 0.0873, 0.8064, 0.8759], ["Dy", 0.951, 0.4544, 0.814], ["Dy", 0.7594, 0.4506, 0.876], ["Dy", 0.1299, 0.127, 0.8336], ["Dy", 0.3142, 0.5389, 0.9355], ["Dy", 0.2925, 0.7467, 0.7193], ["Dy", 0.599, 0.4535, 0.6548], ["Al", 0.1804, 0.6648, 0.7794], ["O", 0.3224, 0.265, 0.8036], ["Dy", 0.8961, 0.5585, 0.7451], ["O", 0.1938, 0.8669, 0.6265], ["Al", 0.8189, 0.813, 0.6531], ["O", 0.1567, 0.3473, 0.6288], ["O", 0.694, 0.8429, 0.9633], ["O", 0.7156, 0.5381, 0.7807], ["O", 0.6004, 0.1844, 0.7366], ["O", 0.2287, 0.36, 0.9017], ["O", 0.1662, 0.8245, 0.965], ["O", 0.8465, 0.3557, 0.9086], ["O", 0.3432, 0.6943, 0.9684], ["O", 0.045, 0.5054, 0.9664], ["O", 0.0134, 0.6593, 0.7882], ["Al", 0.6115, 0.6036, 0.7628], ["O", 0.3531, 0.3716, 0.6761], ["O", 0.6826, 0.7712, 0.7425], ["O", 0.53, 0.9967, 0.6269], ["O", 0.3255, 0.682, 0.626], ["O", 0.0162, 0.1545, 0.7961], ["O", 0.3375, 0.1606, 0.964], ["O", 0.3414, 0.1749, 0.6285], ["O", 0.181, 0.5396, 0.8048], ["O", 0.1219, 0.5627, 0.7465], ["O", 0.4966, 0.6511, 0.9022], ["O", 0.8587, 0.354, 0.7706], ["Dy", 0.4456, 0.4513, 0.8766], ["O", 0.0036, 0.2149, 0.6824], ["Dy", 0.1563, 0.1677, 0.6547], ["Dy", 0.8454, 0.7037, 0.8181], ["O", 0.6368, 0.5219, 0.8431], ["O", 0.4655, 0.579, 0.7842], ["O", 0.8232, 0.6614, 0.9651], ["O", 0.6813, 0.6613, 0.6775], ["O", 0.685, 0.3394, 0.6281], ["Dy", 0.644, 0.1635, 0.9341], ["Al", 0.0674, 0.9115, 0.7052], ["Al", 0.6673, 0.2365, 0.7015], ["O", 0.5954, 0.4519, 0.905], ["O", 0.8459, 0.3923, 0.7025], ["O", 0.6978, 0.3505, 0.9637], ["O", 0.5884, 0.9047, 0.8407], ["O", 0.5358, 0.2665, 0.6852], ["O", 0.4424, 0.6816, 0.7013], ["Dy", 0.175, 0.1426, 0.9342], ["O", 0.484, 0.5146, 0.6259], ["Dy", 0.0537, 0.3707, 0.7193], ["O", 0.1344, 0.5322, 0.6826], ["Dy", 0.8993, 0.5346, 0.9416], ["Dy", 0.6753, 0.6573, 0.9304], ["Dy", 0.9902, 0.2671, 0.8956], ["O", 0.0658, 0.7652, 0.7238], ["O", 0.9674, 0.9825, 0.7224], ["O", 0.2152, 0.3286, 0.7384], ["O", 0.9808, 0.9892, 0.628]]}, "structure_after_r2scan": {"lattice_angstrom": [[9.228, 5.328, 0.0], [-9.228, 5.328, 0.0], [0.0, 0.0, 46.327]], "sites_fractional": [["Si", 0.9987, 0.5032, 0.5914], ["Si", 0.1701, 0.839, 0.5917], ["Si", 0.9943, 0.9949, 0.5923], ["Si", 0.1636, 0.3354, 0.5929], ["Si", 0.3299, 0.6689, 0.5917], ["Si", 0.3357, 0.1685, 0.5928], ["Si", 0.4935, 0.5019, 0.591], ["Si", 0.6653, 0.8302, 0.5908], ["Si", 0.5048, 0.997, 0.5913], ["Si", 0.6706, 0.3328, 0.5928], ["Si", 0.8286, 0.6646, 0.5925], ["Si", 0.8315, 0.1617, 0.5905], ["C", 0.1647, 0.6693, 0.578], ["C", 0.3384, 0.0033, 0.5787], ["C", 0.1654, 0.1663, 0.58], ["C", 0.3277, 0.4999, 0.5778], ["C", 0.4996, 0.831, 0.5776], ["C", 0.5016, 0.3351, 0.5795], ["C", 0.6642, 0.6649, 0.5778], ["C", 0.8319, 0.9974, 0.5772], ["C", 0.6671, 0.1662, 0.578], ["C", 0.8319, 0.5005, 0.5784], ["C", 0.9985, 0.8315, 0.5787], ["C", 0.9974, 0.3334, 0.5789], ["Si", 0.166, 0.6671, 0.5373], ["Si", 0.3346, 0.0008, 0.5375], ["Si", 0.1665, 0.1667, 0.5381], ["Si", 0.3319, 0.4998, 0.5373], ["Si", 0.4999, 0.8327, 0.5371], ["Si", 0.5005, 0.3335, 0.5379], ["Si", 0.6663, 0.6664, 0.5372], ["Si", 0.8331, 0.9993, 0.5369], ["Si", 0.6666, 0.1667, 0.5372], ["Si", 0.8329, 0.5003, 0.5375], ["Si", 0.9994, 0.8325, 0.5377], ["Si", 0.9997, 0.3334, 0.5375], ["C", 0.1667, 0.5, 0.5237], ["C", 0.3333, 0.8333, 0.5237], ["C", 0.1667, 1.0, 0.5237], ["C", 0.3333, 0.3333, 0.5237], ["C", 0.5, 0.6667, 0.5237], ["C", 0.5, 0.1667, 0.5237], ["C", 0.6667, 0.5, 0.5237], ["C", 0.8333, 0.8333, 0.5237], ["C", 0.6667, 1.0, 0.5237], ["C", 0.8333, 0.3333, 0.5237], ["C", 0.0, 0.6667, 0.5237], ["C", 0.0, 0.1667, 0.5237], ["Si", 0.1667, 0.5, 0.4828], ["Si", 0.3333, 0.8333, 0.4828], ["Si", 0.1667, 1.0, 0.4828], ["Si", 0.3333, 0.3333, 0.4828], ["Si", 0.5, 0.6667, 0.4828], ["Si", 0.5, 0.1667, 0.4828], ["Si", 0.6667, 0.5, 0.4828], ["Si", 0.8333, 0.8333, 0.4828], ["Si", 0.6667, 1.0, 0.4828], ["Si", 0.8333, 0.3333, 0.4828], ["Si", 0.0, 0.6667, 0.4828], ["Si", 0.0, 0.1667, 0.4828], ["C", 0.1667, 0.6667, 0.4692], ["C", 0.3333, 0.0, 0.4692], ["C", 0.1667, 0.1667, 0.4692], ["C", 0.3333, 0.5, 0.4692], ["C", 0.5, 0.8333, 0.4692], ["C", 0.5, 0.3333, 0.4692], ["C", 0.6667, 0.6667, 0.4692], ["C", 0.8333, 0.0, 0.4692], ["C", 0.6667, 0.1667, 0.4692], ["C", 0.8333, 0.5, 0.4692], ["C", 0.0, 0.8333, 0.4692], ["C", 0.0, 0.3333, 0.4692], ["Si", 0.1667, 0.6667, 0.4285], ["Si", 0.3333, 0.0, 0.4285], ["Si", 0.1667, 0.1667, 0.4285], ["Si", 0.3333, 0.5, 0.4285], ["Si", 0.5, 0.8333, 0.4285], ["Si", 0.5, 0.3333, 0.4285], ["Si", 0.6667, 0.6667, 0.4285], ["Si", 0.8333, 0.0, 0.4285], ["Si", 0.6667, 0.1667, 0.4285], ["Si", 0.8333, 0.5, 0.4285], ["Si", 0.0, 0.8333, 0.4285], ["Si", 0.0, 0.3333, 0.4285], ["C", 1.0, 0.5, 0.415], ["C", 0.1667, 0.8333, 0.415], ["C", 0.0, 0.0, 0.415], ["C", 0.1667, 0.3333, 0.415], ["C", 0.3333, 0.6667, 0.415], ["C", 0.3333, 0.1667, 0.415], ["C", 0.5, 0.5, 0.415], ["C", 0.6667, 0.8333, 0.415], ["C", 0.5, 1.0, 0.415], ["C", 0.6667, 0.3333, 0.415], ["C", 0.8333, 0.6667, 0.415], ["C", 0.8333, 0.1667, 0.415], ["Si", 1.0, 0.5, 0.3741], ["Si", 0.1667, 0.8333, 0.3741], ["Si", 0.0, 0.0, 0.3741], ["Si", 0.1667, 0.3333, 0.3741], ["Si", 0.3333, 0.6667, 0.3741], ["Si", 0.3333, 0.1667, 0.3741], ["Si", 0.5, 0.5, 0.3741], ["Si", 0.6667, 0.8333, 0.3741], ["Si", 0.5, 1.0, 0.3741], ["Si", 0.6667, 0.3333, 0.3741], ["Si", 0.8333, 0.6667, 0.3741], ["Si", 0.8333, 0.1667, 0.3741], ["C", 0.1667, 0.6667, 0.3605], ["C", 0.3333, 0.0, 0.3605], ["C", 0.1667, 0.1667, 0.3605], ["C", 0.3333, 0.5, 0.3605], ["C", 0.5, 0.8333, 0.3605], ["C", 0.5, 0.3333, 0.3605], ["C", 0.6667, 0.6667, 0.3605], ["C", 0.8333, 0.0, 0.3605], ["C", 0.6667, 0.1667, 0.3605], ["C", 0.8333, 0.5, 0.3605], ["C", 0.0, 0.8333, 0.3605], ["C", 0.0, 0.3333, 0.3605], ["H", 0.1667, 0.6667, 0.3374], ["H", 0.3333, 0.0, 0.3374], ["H", 0.1667, 0.1667, 0.3374], ["H", 0.3333, 0.5, 0.3374], ["H", 0.5, 0.8333, 0.3374], ["H", 0.5, 0.3333, 0.3374], ["H", 0.6667, 0.6667, 0.3374], ["H", 0.8333, 0.0, 0.3374], ["H", 0.6667, 0.1667, 0.3374], ["H", 0.8333, 0.5, 0.3374], ["H", 0.0, 0.8333, 0.3374], ["H", 0.0, 0.3333, 0.3374], ["Si", 0.0113, 0.5, 0.0003], ["Si", 0.1639, 0.8321, 0.0003], ["Si", 0.9985, 0.0005, 0.9996], ["Si", 0.1675, 0.3296, 0.9982], ["Si", 0.3354, 0.6696, 0.0033], ["Si", 0.3346, 0.1647, 0.9983], ["Si", 0.4987, 0.5036, 0.9979], ["Si", 0.6713, 0.8335, 0.9993], ["Si", 0.4951, 0.9956, 0.0007], ["Si", 0.6703, 0.3359, 0.9991], ["Si", 0.8313, 0.6656, 0.0001], ["Si", 0.8319, 0.1642, 0.9996], ["C", 0.1682, 0.6685, 0.015], ["C", 0.3317, 0.9986, 0.0138], ["C", 0.168, 0.1653, 0.0127], ["C", 0.3319, 0.4985, 0.013], ["C", 0.5054, 0.8351, 0.014], ["C", 0.5017, 0.336, 0.0114], ["C", 0.6653, 0.6655, 0.0132], ["C", 0.8334, 0.0001, 0.0137], ["C", 0.6646, 0.1655, 0.0124], ["C", 0.8389, 0.5009, 0.0126], ["C", 0.998, 0.8332, 0.0128], ["C", 0.0007, 0.3291, 0.0128], ["Si", 0.1664, 0.667, 0.055], ["Si", 0.3328, 0.9998, 0.0543], ["Si", 0.1668, 0.1664, 0.0537], ["Si", 0.3329, 0.4988, 0.0541], ["Si", 0.5018, 0.8342, 0.0546], ["Si", 0.5002, 0.3341, 0.0533], ["Si", 0.666, 0.6662, 0.0541], ["Si", 0.8332, 0.9999, 0.0543], ["Si", 0.666, 0.1663, 0.0539], ["Si", 0.8345, 0.5002, 0.0539], ["Si", 0.9997, 0.8335, 0.054], ["Si", 0.0002, 0.3321, 0.054], ["C", 0.1667, 0.5, 0.0678], ["C", 0.3333, 0.8333, 0.0678], ["C", 0.1667, 1.0, 0.0678], ["C", 0.3333, 0.3333, 0.0678], ["C", 0.5, 0.6667, 0.0678], ["C", 0.5, 0.1667, 0.0678], ["C", 0.6667, 0.5, 0.0678], ["C", 0.8333, 0.8333, 0.0678], ["C", 0.6667, 1.0, 0.0678], ["C", 0.8333, 0.3333, 0.0678], ["C", 0.0, 0.6667, 0.0678], ["C", 0.0, 0.1667, 0.0678], ["Si", 0.1667, 0.5, 0.1087], ["Si", 0.3333, 0.8333, 0.1087], ["Si", 0.1667, 1.0, 0.1087], ["Si", 0.3333, 0.3333, 0.1087], ["Si", 0.5, 0.6667, 0.1087], ["Si", 0.5, 0.1667, 0.1087], ["Si", 0.6667, 0.5, 0.1087], ["Si", 0.8333, 0.8333, 0.1087], ["Si", 0.6667, 1.0, 0.1087], ["Si", 0.8333, 0.3333, 0.1087], ["Si", 0.0, 0.6667, 0.1087], ["Si", 0.0, 0.1667, 0.1087], ["C", 0.1667, 0.6667, 0.1223], ["C", 0.3333, 0.0, 0.1223], ["C", 0.1667, 0.1667, 0.1223], ["C", 0.3333, 0.5, 0.1223], ["C", 0.5, 0.8333, 0.1223], ["C", 0.5, 0.3333, 0.1223], ["C", 0.6667, 0.6667, 0.1223], ["C", 0.8333, 0.0, 0.1223], ["C", 0.6667, 0.1667, 0.1223], ["C", 0.8333, 0.5, 0.1223], ["C", 0.0, 0.8333, 0.1223], ["C", 0.0, 0.3333, 0.1223], ["Si", 0.1667, 0.6667, 0.1631], ["Si", 0.3333, 0.0, 0.1631], ["Si", 0.1667, 0.1667, 0.1631], ["Si", 0.3333, 0.5, 0.1631], ["Si", 0.5, 0.8333, 0.1631], ["Si", 0.5, 0.3333, 0.1631], ["Si", 0.6667, 0.6667, 0.1631], ["Si", 0.8333, 0.0, 0.1631], ["Si", 0.6667, 0.1667, 0.1631], ["Si", 0.8333, 0.5, 0.1631], ["Si", 0.0, 0.8333, 0.1631], ["Si", 0.0, 0.3333, 0.1631], ["C", 1.0, 0.5, 0.1765], ["C", 0.1667, 0.8333, 0.1765], ["C", 0.0, 0.0, 0.1765], ["C", 0.1667, 0.3333, 0.1765], ["C", 0.3333, 0.6667, 0.1765], ["C", 0.3333, 0.1667, 0.1765], ["C", 0.5, 0.5, 0.1765], ["C", 0.6667, 0.8333, 0.1765], ["C", 0.5, 1.0, 0.1765], ["C", 0.6667, 0.3333, 0.1765], ["C", 0.8333, 0.6667, 0.1765], ["C", 0.8333, 0.1667, 0.1765], ["Si", 1.0, 0.5, 0.2174], ["Si", 0.1667, 0.8333, 0.2174], ["Si", 0.0, 0.0, 0.2174], ["Si", 0.1667, 0.3333, 0.2174], ["Si", 0.3333, 0.6667, 0.2174], ["Si", 0.3333, 0.1667, 0.2174], ["Si", 0.5, 0.5, 0.2174], ["Si", 0.6667, 0.8333, 0.2174], ["Si", 0.5, 1.0, 0.2174], ["Si", 0.6667, 0.3333, 0.2174], ["Si", 0.8333, 0.6667, 0.2174], ["Si", 0.8333, 0.1667, 0.2174], ["C", 0.1667, 0.6667, 0.231], ["C", 0.3333, 0.0, 0.231], ["C", 0.1667, 0.1667, 0.231], ["C", 0.3333, 0.5, 0.231], ["C", 0.5, 0.8333, 0.231], ["C", 0.5, 0.3333, 0.231], ["C", 0.6667, 0.6667, 0.231], ["C", 0.8333, 0.0, 0.231], ["C", 0.6667, 0.1667, 0.231], ["C", 0.8333, 0.5, 0.231], ["C", 0.0, 0.8333, 0.231], ["C", 0.0, 0.3333, 0.231], ["H", 0.1667, 0.6667, 0.2541], ["H", 0.3333, 0.0, 0.2541], ["H", 0.1667, 0.1667, 0.2541], ["H", 0.3333, 0.5, 0.2541], ["H", 0.5, 0.8333, 0.2541], ["H", 0.5, 0.3333, 0.2541], ["H", 0.6667, 0.6667, 0.2541], ["H", 0.8333, 0.0, 0.2541], ["H", 0.6667, 0.1667, 0.2541], ["H", 0.8333, 0.5, 0.2541], ["H", 0.0, 0.8333, 0.2541], ["H", 0.0, 0.3333, 0.2541], ["O", 0.7196, 0.7663, 0.7936], ["O", 0.4737, 0.9775, 0.9646], ["Al", 0.6822, 0.9907, 0.6467], ["Dy", 0.391, 0.0289, 0.6579], ["O", 0.5455, 0.4846, 0.7307], ["Al", 0.3618, 0.0663, 0.8769], ["O", 0.1779, 0.3287, 0.9625], ["Dy", 0.3614, 0.2657, 0.7158], ["O", 0.9301, 0.5729, 0.849], ["O", 0.71, 0.2715, 0.8316], ["O", 0.6714, 0.0073, 0.7817], ["Dy", 0.2307, 0.3701, 0.7848], ["O", 0.8283, 0.1141, 0.7323], ["O", 0.9952, 0.5068, 0.6272], ["O", 0.6705, 0.1071, 0.6752], ["O", 0.8186, 0.1476, 0.9638], ["O", 0.8232, 0.1442, 0.6263], ["O", 0.2079, 0.0531, 0.6927], ["O", 0.9581, 0.808, 0.6733], ["Dy", 0.5322, 0.3223, 0.8163], ["O", 0.9627, 0.2246, 0.8512], ["O", 0.1923, 0.0376, 0.8905], ["O", 0.8739, 0.6459, 0.9036], ["O", 0.3335, 0.7743, 0.7692], ["O", 0.4488, 0.24, 0.86], ["Al", 0.7218, 0.1545, 0.7571], ["O", 0.3014, 0.8917, 0.8617], ["Al", 0.8658, 0.0354, 0.7012], ["Dy", 0.7547, 0.0863, 0.8261], ["Dy", 0.8447, 0.9509, 0.764], ["O", 0.9846, 0.0056, 0.9641], ["O", 0.9889, 0.8726, 0.8411], ["O", 0.8135, 0.661, 0.6281], ["Al", 0.5754, 0.6421, 0.7095], ["O", 0.2746, 0.8322, 0.6816], ["O", 0.4914, 0.0691, 0.8998], ["O", 0.2905, 0.7394, 0.9163], ["Dy", 0.3213, 0.5376, 0.6588], ["Dy", 0.5071, 0.7766, 0.7967], ["O", 0.4935, 0.5267, 0.9622], ["O", 0.7635, 0.9218, 0.6737], ["Dy", 0.9, 0.3229, 0.6568], ["Dy", 0.4838, 0.8592, 0.8869], ["O", 0.6738, 0.8352, 0.6266], ["Al", 0.3135, 0.8205, 0.9501], ["Al", 0.8214, 0.0035, 0.9437], ["O", 0.679, 0.9803, 0.9166], ["O", 0.9528, 0.0757, 0.9148], ["Dy", 0.0731, 0.6948, 0.6577], ["Dy", 0.0714, 0.7924, 0.8753], ["Dy", 0.9416, 0.4275, 0.8174], ["Dy", 0.7353, 0.4287, 0.8763], ["Dy", 0.0889, 0.1044, 0.8382], ["Dy", 0.3094, 0.5316, 0.9361], ["Dy", 0.2692, 0.7167, 0.719], ["Dy", 0.5746, 0.4246, 0.6545], ["Al", 0.1635, 0.6397, 0.78], ["O", 0.2918, 0.252, 0.8139], ["Dy", 0.8781, 0.5264, 0.7464], ["O", 0.1887, 0.8601, 0.6269], ["Al", 0.7985, 0.7882, 0.6537], ["O", 0.1549, 0.338, 0.629], ["O", 0.6922, 0.8388, 0.9634], ["O", 0.7018, 0.5077, 0.7803], ["O", 0.5884, 0.1621, 0.7374], ["O", 0.2204, 0.3499, 0.9013], ["O", 0.1655, 0.8244, 0.9648], ["O", 0.8276, 0.3397, 0.9084], ["O", 0.3399, 0.6891, 0.9683], ["O", 0.0389, 0.5035, 0.9653], ["O", 0.9962, 0.629, 0.7898], ["Al", 0.6091, 0.5944, 0.7645], ["O", 0.3424, 0.3542, 0.6768], ["O", 0.6634, 0.7513, 0.7405], ["O", 0.5257, 0.9903, 0.627], ["O", 0.3215, 0.6752, 0.6263], ["O", 0.9642, 0.0977, 0.8011], ["O", 0.3315, 0.1567, 0.9635], ["O", 0.3406, 0.171, 0.629], ["O", 0.1729, 0.521, 0.8058], ["O", 0.1028, 0.5353, 0.7475], ["O", 0.4878, 0.6408, 0.9016], ["O", 0.8487, 0.3205, 0.7732], ["Dy", 0.4376, 0.4407, 0.8768], ["O", 0.9909, 0.1964, 0.6826], ["Dy", 0.1455, 0.1533, 0.6546], ["Dy", 0.8323, 0.6745, 0.8177], ["O", 0.6283, 0.5139, 0.8426], ["O", 0.4486, 0.5482, 0.7843], ["O", 0.8185, 0.6565, 0.9647], ["O", 0.6577, 0.6356, 0.6769], ["O", 0.6825, 0.3322, 0.6284], ["Dy", 0.6356, 0.1493, 0.9353], ["Al", 0.05, 0.8875, 0.7055], ["Al", 0.6526, 0.2146, 0.7022], ["O", 0.5848, 0.4449, 0.9065], ["O", 0.8311, 0.3703, 0.7045], ["O", 0.6893, 0.3411, 0.9637], ["O", 0.5775, 0.8838, 0.84], ["O", 0.5185, 0.2399, 0.6857], ["O", 0.4188, 0.6514, 0.7017], ["Dy", 0.1711, 0.1395, 0.9334], ["O", 0.4757, 0.505, 0.626], ["Dy", 0.0411, 0.3453, 0.7202], ["O", 0.1182, 0.5121, 0.6837], ["Dy", 0.8827, 0.5202, 0.9415], ["Dy", 0.6695, 0.6538, 0.9304], ["Dy", 0.9811, 0.2644, 0.8967], ["O", 0.0447, 0.7405, 0.7251], ["O", 0.9524, 0.9614, 0.7225], ["O", 0.1969, 0.2971, 0.741], ["O", 0.9802, 0.9837, 0.6275]]}, "definitions": "The barrier for holes is the channel's valence edge less the insulator's, and that for electrons is the insulator's conduction edge less the channel's. By our own rule, the glass's valence edge passes over one filled level for every 20 anions, which in oxides usually puts it 0.2 to 0.7 eV under the highest, and with nitrogen can put it further. Its conduction edge passes over up to as many empty levels that are spread over fewer than ten atoms.", "run_times": ["r²SCAN and HSE06 on the channel's crystal in our DFT code (8 atoms): 8 s on 16 vCPUs (Intel Xeon).", "melt, quench and vibrations of the glass with PET-MAD, 6 runs (100 atoms): 2,122 to 2,897 s each on 4 vCPUs (AMD EPYC).", "r²SCAN relaxation of the glass in our DFT code, 6 runs (100 atoms): 100 to 454 s each on 16 vCPUs (AMD EPYC, Intel Xeon).", "levels of the glass in our DFT code, once with HSE06 and twice with dielectric-dependent PBE0, 6 runs (100 atoms): 165 to 415 s each on 16 vCPUs (AMD EPYC, Intel Xeon).", "melt and quench of the insulator on the channel with PET-MAD, 10 runs (280 atoms): 1,299 to 1,603 s each on 16 vCPUs (AMD EPYC).", "r²SCAN relaxation of the stack in our DFT code, 10 runs (376 atoms): 201 to 516 s each on 16 vCPUs (AMD EPYC, Intel Xeon)."]}